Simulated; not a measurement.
{"formula": "Nb2CS", "space_group": "P6_3/mmc", "property": "surface energy and work function", "of": {"face": "(1 0 -1 1)", "terminations": ["Nb, with C at 1.19 Å beneath it as cut", "S, with Nb at 0.50 Å and C at 1.16 Å beneath it as cut"]}, "method": {"name": "r²SCAN on a slab", "program": "dft", "known_error": "In our r²SCAN tests, work functions were 0.2 eV too low on average and up to 0.7 (37 faces of 16 crystals), and five elements' mean surface energies within 21% of measurement; compounds' are untested."}, "notes": ["The surface stress is rough: in our test on one face of a metal, it went from 0.8 to 1.9 N/m with the mesh and the thickness.", "The cut isn't flat, but goes round some atoms.", "The cut breaks 30.3 Nb–Nb (2.90 to 3.33 Å), 12.6 Nb–S (2.63 Å) and 10.1 Nb–C (2.21 Å) bonds per nm², for the two new faces together.", "The slab's two sides differ, so its energy and stress are their means, and any pair of numbers is in the order of the terminations.", "The slab is bare and stoichiometric. A learned potential (PET-OMat) chose its cut and starting positions, from which r²SCAN relaxed it, with its middle held. A reconstruction may have been missed, and no other thickness was tried."], "structure": {"cell": {"a": 3.325, "c": 11.542}, "sites": [["Nb", "4f", "1/3", "2/3", 0.5941], ["C", "2a", 0, 0, 0], ["S", "2c", "1/3", "2/3", 0.25]], "relaxed_in": "r²SCAN", "starting_structure": "a calculated one from the Materials Project", "slab": {"atoms": 32, "thickness_A": 11.2, "surface_cell": {"a": 3.33, "b": 12.01, "gamma": 82.0}}}, "values": {"mean_surface_energy_J_per_m2": 1.65, "work_function_eV": [3.51, 4.09], "mean_tensile_surface_stress_averaged_over_directions_N_per_m": 2.8, "outer_atoms_move_out_from_slab_middle_A": [{"Nb": -0.39}, {"S": -0.03}]}, "ground_state": {"method": "r²SCAN", "program": "dft", "energy_above_hull_meV_per_atom": 17, "magnetic_order": "none"}, "run_times": {"this_property": ["The learned potential PET-OMat, first guess at the structure, which DFT may not use (8 atoms): 7 s on 4 vCPUs (Intel Xeon).", "The learned potential PET-OMat, screening and relaxations of candidate slabs, 3 runs (at most 112 atoms): from 42 s (1 face) to 3.4 min (13 faces) on 16 vCPUs, summing to 5.2 min.", "r²SCAN relaxation in a fixed cell (16 atoms, 77 k-points, cell with vacuum, 6 steps): 4 s on one H100 GPU.", "r²SCAN relaxation in a fixed cell, 2 runs (32 atoms, cell with vacuum): 33 s (44 k-points, 6 steps) and 1.7 min (33 k-points, 7 steps) on 16 vCPUs (AMD EPYC).", "r²SCAN single point, 4 runs: from 27 s (16 atoms, 1,020 k-points) to 90 s (32 atoms, 85 k-points, cell with vacuum) on 16 vCPUs, summing to 3.0 min.", "r²SCAN single point, 2 runs (8 atoms): 57 s (1,955 k-points) and 95 s (2,040 k-points) on 4 vCPUs (AMD EPYC).", "Together these used 2.9 vCPU-hours and 4 s of an H100.", "These runs were for 3 cuts of its faces together."]}}